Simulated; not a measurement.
{"formula": "FeSe2", "space_group": "Pnnm", "property": "sound speeds, the Debye temperature, and rough estimates of the thermal conductivity", "method": {"name": "Christoffel's equation for sound, starting from the crystal as relaxed in PBE+D3", "program": "dft", "run_in": "PBE+D3", "by_quantity": ["Debye temperature, longitudinal speed of sound, transverse speed of sound: PBE+D3, from the elastic constants"], "in_general": "The elastic constants, from strained cells in the ground state's own method, give the speeds and the Debye temperature. Cahill's model gives the conductivity of a glass, and Slack's formula a rough one for the crystal, with no scattering calculated and the anharmonicity guessed from Poisson's ratio. In our test on 51 measured crystals, with r²SCAN's elastic constants, Slack's was typically off by a factor of 2.6, either way. The ground state's own program gives the stresses. Our own scripts fit the elastic constants to them, and apply the published formulas."}, "values": {"longitudinal_sound_speed_of_a_polycrystal_in_km/s": 6.01, "shear_sound_speed_of_a_polycrystal_in_km/s": 3.7, "Debye_mean_of_the_sound_speeds_in_km/s": 4.06, "highest_sound_speed_in_any_direction_in_km/s": 6.58, "lowest_sound_speed_in_any_direction_in_km/s": 3.18, "acoustic_impedance_of_a_polycrystal_in_MRayl": 44.2, "Debye_temperature_from_the_elastic_constants_in_K": 478, "least_lattice_thermal_conductivity_at_300_K_by_Cahill's_model_in_W/(m_K)": 1.01, "lattice_thermal_conductivity_at_300_K_by_Slack's_formula_in_W/(m_K)": 40.8}, "structure": {"cell": {"a": 4.745, "b": 5.718, "c": 3.559}, "sites": [["Fe", "2a", 0, 0, 0], ["Se", "4g", 0.2174, 0.3672, 0]], "relaxed_in": "PBE+D3", "starting_structure": "a measured one from the Crystallography Open Database"}, "notes_on_the_results": {"notes": ["Sound, from the elastic constants by the DFT code's PBE+D3: in a polycrystal 6.01 km/s lengthwise and 3.70 in shear, from a bulk modulus of 131 GPa, a shear modulus of 100 GPa and a density of 7.35 g/cm³. Its acoustic impedance is 44.2 MRayl.", "The three waves' speeds in km/s are 5.66, 4.13 and 3.91 along a; 6.58, 4.13 and 3.19 along b; 5.85, 3.91 and 3.19 along c. Over all directions they range from 3.18 to 6.58.", "Debye temperature: 478 K, from a mean speed of 4.06 km/s, which is over the single crystal's directions and weights the slowest waves most.", "Cahill's model gives 1.01 W/(m K) at 300 K for the conductivity that its lattice would have as a glass, which is roughly the least that it could have.", "Slack's formula gives 41 W/(m K) at 300 K, for 6 atoms in the primitive cell and a Grüneisen parameter of 1.27, which is only guessed from Poisson's ratio, 0.20. No scattering of phonons was calculated."]}, "run_times": {"this_calculation": ["PBE+D3 relaxation in a fixed cell for the elastic constants, 6 runs (6 atoms, 3,192 k-points, 3 steps): 34 s to 1.8 min each on 16 vCPUs, summing to 5.7 min."]}}